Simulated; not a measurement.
{"formula": "C10H6O6", "space_group": "C2/c", "property": "band gap", "method": {"name": "HSE06, without phonons or spin–orbit coupling, but for the values that name the coupling", "program": "dft", "known_error": ""}, "notes": ["HSE06's band edges were sought on its k-mesh, at points where the ground state's bands lie at or near their edges, and where its own levels pointed to a narrower gap. So a place that symmetry doesn't fix is usually taken from those bands, and is only rough.", "Coordinates of k are in the reciprocal axes of the conventional cell."], "values": {"band_gap_eV": 3.22, "gap_type": "indirect, but nearly direct", "valence_top_at": "Γ", "conduction_bottom_at": "near k = (0, 0.26, 0)", "least_direct_gap_eV": 3.24, "least_direct_gap_at": "near k = (0, 0.26, 0)", "band_gap_with_spin_orbit_eV": 3.22}, "structure": {"cell": {"a": 12.853, "b": 6.595, "c": 10.053, "beta": 96.89}, "sites": [["C", "8f", 0.0457, 0.0762, 0.2158], ["C", "8f", 0.0529, 0.2615, 0.5893], ["C", "8f", 0.0921, 0.066, 0.6411], ["C", "8f", 0.1861, 0.0237, 0.1064], ["C", "8f", 0.1899, 0.2129, 0.1588], ["H", "8f", 0.0643, 0.4394, 0.9392], ["H", "8f", 0.2417, 0.0471, 0.5488], ["H", "8f", 0.2439, 0.3374, 0.1578], ["O", "8f", 0.0428, 0.3095, 0.8898], ["O", "8f", 0.1048, 0.2479, 0.2248], ["O", "8f", 0.1074, 0.3693, 0.5246]], "relaxed_in": "r²SCAN+rVV10", "starting_structure": "a measured one from the Crystallography Open Database"}, "ground_state": {"method": "r²SCAN+rVV10", "program": "dft", "energy_above_hull_meV_per_atom": 250, "band_gap_eV": 2.51, "magnetic_order": "none"}, "notes_on_the_results": {"notes": ["At their nearest, the two edges' k-points lie 0.25 Å⁻¹ apart.", "Spin–orbit coupling doesn't change the gap in r²SCAN on this structure, and so is taken not to change HSE06's.", "The remaining notes are on the crystal's structure and ground state.", "Its volume ends 8% smaller than in the measured structure from which it began. The calculation leaves out thermal and zero-point expansion."]}, "run_times": {"this_property": ["HSE06 single point with band energies (44 atoms, 30 k-points, bands at 5 k-points): 28 s on 16 vCPUs (AMD EPYC).", "r²SCAN single point (44 atoms, 24 k-points): 14 s on 4 vCPUs (Intel Xeon).", "r²SCAN single point (44 atoms, 96 k-points): 11 s on 16 vCPUs (AMD EPYC).", "r²SCAN single point with band energies, 2 runs (44 atoms, 24 k-points): 8 s (bands at 15 k-points) and 13 s (bands at 43 k-points) on 16 vCPUs (AMD EPYC).", "r²SCAN+SOC single point with band energies (44 atoms, 24 k-points, with a search for the band edges over many further k-points): 16 s on 16 vCPUs (AMD EPYC).", "Together these used 21 vCPU-minutes.", "Of these, the runs added for a study of the band edges with spin–orbit coupling (methods run: r²SCAN, r²SCAN+SOC) used 14 vCPU-minutes.", "A calculation may also rest on runs that weren't added for it."]}}